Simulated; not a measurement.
{"material": "amorphous La₀.₇Ba₀.₃O₁.₃₅ on Si", "family": "amorphous insulators on silicon, germanium and other cubic channels", "design": {"channel": "Si", "host": "La", "guest": "Ba", "share": 0.3, "nitrogen": 0}, "what": "one periodic stack of amorphous La₀.₇Ba₀.₃O₁.₃₅ and Si(001), with two interfaces", "formula": "Ba13La30O74Si88", "method": "A stack is periodic, with two abrupt interfaces on Si(001), and has no native oxide, interlayer, hydrogen or fixed charge. The insulator has just enough extra anions to take the electrons of the faces' cut bonds. The insulator was melted and quenched between the faces by the learned potential PET-MAD, with every mass set to 25 u, under restraints that keep the channel whole, its back bonds free of anions, the anions apart and the film unpolarised. Then r²SCAN relaxed it for up to about eight steps at one k-point, with the channel's inner planes held, and lined up the two sides by the potentials at their atoms. The insulator's edges are medians over 6 cells of the glass alone, which PET-MAD quenched and r²SCAN relaxed. They are from PBE0 with 1/ε∞ of exact exchange, in one snapshot of PET-MAD's zero-point and 300 K vibrations. The channel's edges are HSE06's at r²SCAN's lattice, with the valence edge raised as spin–orbit coupling raises r²SCAN's. The code is our DFT code, but for the channel's lattice and spin–orbit shift and the glass's ε∞, which are VASP's.", "check_against_measurements": {"summary": "This method failed its check, against internal photoemission from one group on 12 channels and photoemission from seven groups on silicon. Between channels, a change in the insulator's conduction edge over the channel's valence edge was 0.68 eV off (root mean square), where 0.5 was allowed and predicting no change gives 0.70. A change of insulator was 0.69 eV off for electrons, against 0.64, and 0.87 for holes, against 0.92. Without silica, both were about twice as far off as predicting no change. Against internal photoemission, the conduction edges of insulators other than silica lay 0.5 eV too low on silicon, on average, and 0.5 eV too high on germanium. Barriers for holes were 0.7 eV too high on average, and Al₂O₃'s and HfO₂'s on silicon 0.9 to 2.3 eV too high. Nine of the alloy channels weren't compared, SiGe among them. The channel's gap, which the barrier for electrons subtracts, is unchecked, as are the density, the permittivity and the bonds.", "properties": {}}, "caveats": ["The potential feels no long-range field, and it sets where the ions near the interface end up, and so the interface's dipole. Melting eight pairs again in r²SCAN moved their mean barriers by up to 0.7 eV, and the standard errors leave that out.", "A stack has a gap if r²SCAN gives it over 0.3 eV at its one k-point. The others are averaged in, and the mean is unsound if they are the majority.", "By our own rule, a cell is partly crystallised if its cations' strongest Bragg peak is over half a perfect crystal's. Glassy ones have 0.15 to 0.4 of it, and some lie between.", "The hybrid's gaps of these glasses can miss those of real films by about 2 eV either way. Silica's is 9.9 eV against a measured 8.9 (Afanas'ev and Stesmans, 2000)."], "against_photoemission": "This very pair wasn't compared. In the check's AlLaO₃ on Si, the insulator's conduction edge over the channel's valence edge is within 0.1 eV of one group's measured value, and the barrier for holes is 0.36 eV above what follows from that group's gap of the insulator. In the check's LaLuO₃ on Si, the insulator's conduction edge over the channel's valence edge is 0.12 eV below one group's measured value, and the barrier for holes is 0.21 eV above what follows from that group's gap of the insulator. In the check's LaScO₃ on Si, the insulator's conduction edge over the channel's valence edge is 0.18 eV below one group's measured value, and the barrier for holes is within 0.1 eV of what follows from that group's gap of the insulator. This design may miss by another amount.", "this_stack": {"electron_barrier_ev": 1.307, "hole_barrier_ev": 2.234, "r2scan_gap_at_one_k_point_ev": 1.187}, "mean_of_all_stacks": {"electron_barrier_ev": 1.334, "hole_barrier_ev": 2.207, "percent_with_a_gap": 90.0}, "partly_crystallised": false, "strongest_bragg_peak_of_the_cations": 0.265, "mean_atom_of_the_channel_faces": {"bonds_to_insulator_anions": 2.0, "bonds_to_insulator_cations": 0.0, "bonds_along_the_face": 0.0, "share_with_under_four_bonds": 0.0}, "largest_force_left_ev_angstrom": 0.209, "quench_ps": 14.1, "structure_from_learned_potential": {"lattice_angstrom": [[10.88, 0.0, 0.0], [0.0, 10.88, 0.0], [0.0, 0.0, 34.142]], "sites_fractional": [["Si", 0.9901, 0.9813, 0.3963], ["Si", 0.2812, 0.2643, 0.4038], ["Si", 0.0285, 0.5267, 0.4019], ["Si", 0.2406, 0.7313, 0.3971], ["Si", 0.5204, 0.0184, 0.3996], ["Si", 0.734, 0.2288, 0.394], ["Si", 0.4745, 0.4855, 0.3989], ["Si", 0.7762, 0.7695, 0.3968], ["Si", 0.1311, 0.3734, 0.3634], ["Si", 0.3785, 0.1265, 0.3601], ["Si", 0.1311, 0.8732, 0.3581], ["Si", 0.3721, 0.6195, 0.3566], ["Si", 0.6227, 0.3786, 0.3594], ["Si", 0.8805, 0.1234, 0.357], ["Si", 0.6242, 0.872, 0.3599], ["Si", 0.8831, 0.6234, 0.3594], ["Si", 0.0051, 0.2543, 0.32], ["Si", 0.2531, 0.0027, 0.3194], ["Si", 0.0021, 0.7509, 0.3183], ["Si", 0.246, 0.4956, 0.3185], ["Si", 0.501, 0.251, 0.3188], ["Si", 0.7492, 0.9982, 0.3187], ["Si", 0.4996, 0.7488, 0.3192], ["Si", 0.7516, 0.5013, 0.3198], ["Si", 0.125, 0.125, 0.2788], ["Si", 0.375, 0.375, 0.2788], ["Si", 0.125, 0.625, 0.2788], ["Si", 0.375, 0.875, 0.2788], ["Si", 0.625, 0.125, 0.2788], ["Si", 0.875, 0.375, 0.2788], ["Si", 0.625, 0.625, 0.2788], ["Si", 0.875, 0.875, 0.2788], ["Si", 0.0, 0.0, 0.239], ["Si", 0.25, 0.25, 0.239], ["Si", 0.0, 0.5, 0.239], ["Si", 0.25, 0.75, 0.239], ["Si", 0.5, 0.0, 0.239], ["Si", 0.75, 0.25, 0.239], ["Si", 0.5, 0.5, 0.239], ["Si", 0.75, 0.75, 0.239], ["Si", 0.125, 0.375, 0.1992], ["Si", 0.375, 0.125, 0.1992], ["Si", 0.125, 0.875, 0.1992], ["Si", 0.375, 0.625, 0.1992], ["Si", 0.625, 0.375, 0.1992], ["Si", 0.875, 0.125, 0.1992], ["Si", 0.625, 0.875, 0.1992], ["Si", 0.875, 0.625, 0.1992], ["Si", 0.0, 0.25, 0.1593], ["Si", 0.25, 0.0, 0.1593], ["Si", 0.0, 0.75, 0.1593], ["Si", 0.25, 0.5, 0.1593], ["Si", 0.5, 0.25, 0.1593], ["Si", 0.75, 0.0, 0.1593], ["Si", 0.5, 0.75, 0.1593], ["Si", 0.75, 0.5, 0.1593], ["Si", 0.125, 0.125, 0.1195], ["Si", 0.375, 0.375, 0.1195], ["Si", 0.125, 0.625, 0.1195], ["Si", 0.375, 0.875, 0.1195], ["Si", 0.625, 0.125, 0.1195], ["Si", 0.875, 0.375, 0.1195], ["Si", 0.625, 0.625, 0.1195], ["Si", 0.875, 0.875, 0.1195], ["Si", 0.9994, 0.0011, 0.0784], ["Si", 0.2501, 0.2491, 0.0788], ["Si", 0.997, 0.5037, 0.0791], ["Si", 0.2494, 0.7529, 0.0802], ["Si", 0.4987, 0.0006, 0.0798], ["Si", 0.7502, 0.2499, 0.0813], ["Si", 0.5006, 0.5011, 0.0793], ["Si", 0.7486, 0.7515, 0.0776], ["Si", 0.1226, 0.3757, 0.0402], ["Si", 0.3758, 0.1233, 0.0385], ["Si", 0.1307, 0.88, 0.0388], ["Si", 0.3784, 0.6323, 0.0406], ["Si", 0.6317, 0.3764, 0.0413], ["Si", 0.8681, 0.1263, 0.0401], ["Si", 0.621, 0.879, 0.0383], ["Si", 0.876, 0.6299, 0.0364], ["Si", 0.974, 0.2696, 0.0019], ["Si", 0.272, 0.9809, 0.9962], ["Si", 0.0288, 0.7385, 0.9987], ["Si", 0.2343, 0.5242, 0.0043], ["Si", 0.525, 0.2347, 0.003], ["Si", 0.7256, 0.023, 0.9987], ["Si", 0.4785, 0.7735, 0.9979], ["Si", 0.77, 0.4773, 0.9988], ["O", 0.2023, 0.4106, 0.626], ["La", 0.8921, 0.8711, 0.4817], ["O", 0.3287, 0.6383, 0.6934], ["O", 0.381, 0.3751, 0.4149], ["O", 0.3446, 0.6249, 0.893], ["O", 0.027, 0.2066, 0.963], ["O", 0.9066, 0.8027, 0.5738], ["La", 0.8511, 0.3863, 0.8981], ["O", 0.623, 0.13, 0.9843], ["La", 0.2514, 0.9739, 0.474], ["O", 0.8252, 0.3382, 0.708], ["O", 0.9995, 0.7892, 0.9555], ["Ba", 0.7687, 0.7367, 0.9313], ["O", 0.6039, 0.0968, 0.5462], ["O", 0.4727, 0.2971, 0.9633], ["O", 0.7801, 0.9656, 0.9593], ["O", 0.6453, 0.3055, 0.6052], ["La", 0.4994, 0.5129, 0.9276], ["O", 0.1953, 0.8327, 0.6384], ["La", 0.1384, 0.5898, 0.9124], ["La", 0.2689, 0.6105, 0.6244], ["O", 0.9561, 0.0696, 0.594], ["La", 0.5111, 0.5774, 0.7233], ["Ba", 0.8349, 0.7662, 0.6531], ["O", 0.2505, 0.1522, 0.7921], ["La", 0.4047, 0.0006, 0.7826], ["La", 0.8313, 0.247, 0.5686], ["O", 0.069, 0.7239, 0.7764], ["La", 0.568, 0.1799, 0.9058], ["O", 0.6003, 0.6536, 0.8762], ["O", 0.8415, 0.0661, 0.5066], ["Ba", 0.7562, 0.8146, 0.753], ["O", 0.222, 0.0394, 0.9559], ["O", 0.6648, 0.6131, 0.7753], ["O", 0.0917, 0.392, 0.749], ["O", 0.4607, 0.5405, 0.6023], ["O", 0.3889, 0.8438, 0.5169], ["O", 0.9754, 0.3523, 0.5342], ["O", 0.8955, 0.1403, 0.7852], ["O", 0.6305, 0.1228, 0.4072], ["La", 0.6551, 0.1368, 0.4835], ["La", 0.1321, 0.7427, 0.7078], ["Ba", 0.0612, 0.977, 0.78], ["O", 0.4389, 0.1448, 0.7282], ["O", 0.6231, 0.3803, 0.8881], ["O", 0.875, 0.8744, 0.8293], ["La", 0.1071, 0.871, 0.5702], ["O", 0.7813, 0.2696, 0.437], ["Ba", 0.9592, 0.5551, 0.5785], ["O", 0.8394, 0.4542, 0.8321], ["O", 0.2841, 0.8814, 0.7406], ["O", 0.9766, 0.8912, 0.7059], ["O", 0.6275, 0.7326, 0.6951], ["O", 0.3047, 0.7819, 0.4369], ["Ba", 0.43, 0.8922, 0.6749], ["La", 0.6388, 0.2014, 0.7328], ["O", 0.5315, 0.7186, 0.9573], ["O", 0.5245, 0.5624, 0.4355], ["La", 0.7602, 0.9593, 0.5696], ["La", 0.0406, 0.396, 0.6773], ["O", 0.485, 0.9842, 0.4449], ["Ba", 0.0041, 0.2508, 0.4654], ["O", 0.9261, 0.6015, 0.8949], ["La", 0.2903, 0.2997, 0.7455], ["O", 0.1305, 0.5829, 0.843], ["O", 0.0356, 0.0151, 0.4404], ["O", 0.5314, 0.3805, 0.6929], ["O", 0.2199, 0.0419, 0.537], ["Ba", 0.9816, 0.0158, 0.9256], ["O", 0.6273, 0.0051, 0.7702], ["La", 0.7517, 0.0529, 0.8294], ["O", 0.6604, 0.2993, 0.7878], ["La", 0.8953, 0.3415, 0.7736], ["O", 0.1343, 0.6323, 0.4135], ["O", 0.168, 0.6621, 0.5661], ["O", 0.3487, 0.0761, 0.6329], ["La", 0.588, 0.6903, 0.5755], ["O", 0.3907, 0.49, 0.7838], ["O", 0.8792, 0.8797, 0.4075], ["Ba", 0.2171, 0.6354, 0.4944], ["O", 0.2365, 0.1969, 0.4433], ["O", 0.9767, 0.4828, 0.4436], ["O", 0.5795, 0.8885, 0.604], ["O", 0.7435, 0.7316, 0.4416], ["O", 0.3624, 0.2499, 0.8922], ["La", 0.4625, 0.8066, 0.8836], ["O", 0.3805, 0.2511, 0.5734], ["La", 0.2639, 0.6667, 0.8001], ["La", 0.5264, 0.3845, 0.5547], ["O", 0.2875, 0.478, 0.9622], ["O", 0.6958, 0.8388, 0.5165], ["O", 0.0904, 0.8297, 0.4999], ["O", 0.2041, 0.2457, 0.6865], ["O", 0.8018, 0.1753, 0.8864], ["La", 0.2413, 0.2632, 0.9458], ["O", 0.7426, 0.5958, 0.61], ["O", 0.1278, 0.6243, 0.9898], ["O", 0.8769, 0.3759, 0.9853], ["O", 0.3737, 0.8746, 0.9836], ["O", 0.9057, 0.3614, 0.622], ["La", 0.6104, 0.4836, 0.8232], ["O", 0.5657, 0.0045, 0.8674], ["O", 0.7133, 0.5156, 0.9568], ["O", 0.5625, 0.5868, 0.5181], ["O", 0.3587, 0.8323, 0.8265], ["O", 0.105, 0.3785, 0.9042], ["Ba", 0.2261, 0.3439, 0.8415], ["La", 0.9329, 0.655, 0.829], ["La", 0.4211, 0.0246, 0.57], ["O", 0.0195, 0.6057, 0.6646], ["Ba", 0.1487, 0.2453, 0.5708], ["O", 0.6895, 0.3197, 0.5154], ["La", 0.7157, 0.4283, 0.6519], ["Ba", 0.1001, 0.0444, 0.6608], ["La", 0.5326, 0.7631, 0.4741], ["La", 0.3795, 0.2788, 0.6449], ["Ba", 0.7371, 0.4921, 0.4651]]}, "structure_after_r2scan": {"lattice_angstrom": [[10.88, 0.0, 0.0], [0.0, 10.88, 0.0], [0.0, 0.0, 34.142]], "sites_fractional": [["Si", 0.9909, 0.9762, 0.3965], ["Si", 0.2808, 0.2661, 0.4034], ["Si", 0.0294, 0.5231, 0.4013], ["Si", 0.2435, 0.7259, 0.3963], ["Si", 0.5211, 0.0163, 0.3985], ["Si", 0.734, 0.2281, 0.3935], ["Si", 0.4801, 0.4814, 0.3978], ["Si", 0.7763, 0.7669, 0.3965], ["Si", 0.1318, 0.3723, 0.3627], ["Si", 0.3775, 0.1255, 0.3602], ["Si", 0.1328, 0.8707, 0.3581], ["Si", 0.3755, 0.6163, 0.356], ["Si", 0.6241, 0.375, 0.3581], ["Si", 0.8826, 0.1222, 0.3577], ["Si", 0.6247, 0.8698, 0.3595], ["Si", 0.8831, 0.6214, 0.3594], ["Si", 0.0048, 0.2534, 0.3198], ["Si", 0.2525, 0.002, 0.3192], ["Si", 0.0019, 0.7498, 0.3183], ["Si", 0.2464, 0.4952, 0.3181], ["Si", 0.4999, 0.249, 0.3184], ["Si", 0.7498, 0.9982, 0.3188], ["Si", 0.4996, 0.7481, 0.3187], ["Si", 0.7517, 0.5007, 0.3194], ["Si", 0.125, 0.125, 0.2788], ["Si", 0.375, 0.375, 0.2788], ["Si", 0.125, 0.625, 0.2788], ["Si", 0.375, 0.875, 0.2788], ["Si", 0.625, 0.125, 0.2788], ["Si", 0.875, 0.375, 0.2788], ["Si", 0.625, 0.625, 0.2788], ["Si", 0.875, 0.875, 0.2788], ["Si", 0.0, 0.0, 0.239], ["Si", 0.25, 0.25, 0.239], ["Si", 0.0, 0.5, 0.239], ["Si", 0.25, 0.75, 0.239], ["Si", 0.5, 0.0, 0.239], ["Si", 0.75, 0.25, 0.239], ["Si", 0.5, 0.5, 0.239], ["Si", 0.75, 0.75, 0.239], ["Si", 0.125, 0.375, 0.1992], ["Si", 0.375, 0.125, 0.1992], ["Si", 0.125, 0.875, 0.1992], ["Si", 0.375, 0.625, 0.1992], ["Si", 0.625, 0.375, 0.1992], ["Si", 0.875, 0.125, 0.1992], ["Si", 0.625, 0.875, 0.1992], ["Si", 0.875, 0.625, 0.1992], ["Si", 0.0, 0.25, 0.1593], ["Si", 0.25, 0.0, 0.1593], ["Si", 0.0, 0.75, 0.1593], ["Si", 0.25, 0.5, 0.1593], ["Si", 0.5, 0.25, 0.1593], ["Si", 0.75, 0.0, 0.1593], ["Si", 0.5, 0.75, 0.1593], ["Si", 0.75, 0.5, 0.1593], ["Si", 0.125, 0.125, 0.1195], ["Si", 0.375, 0.375, 0.1195], ["Si", 0.125, 0.625, 0.1195], ["Si", 0.375, 0.875, 0.1195], ["Si", 0.625, 0.125, 0.1195], ["Si", 0.875, 0.375, 0.1195], ["Si", 0.625, 0.625, 0.1195], ["Si", 0.875, 0.875, 0.1195], ["Si", 0.9983, 0.0019, 0.0786], ["Si", 0.2485, 0.2505, 0.0791], ["Si", 0.996, 0.5043, 0.0792], ["Si", 0.2486, 0.7533, 0.0801], ["Si", 0.4975, 0.001, 0.08], ["Si", 0.7494, 0.2503, 0.0811], ["Si", 0.499, 0.5023, 0.0794], ["Si", 0.7479, 0.7519, 0.0779], ["Si", 0.12, 0.3754, 0.0402], ["Si", 0.3726, 0.1237, 0.0393], ["Si", 0.1278, 0.8802, 0.039], ["Si", 0.3759, 0.6316, 0.0401], ["Si", 0.6273, 0.3759, 0.0415], ["Si", 0.8673, 0.1258, 0.0398], ["Si", 0.6188, 0.8781, 0.0387], ["Si", 0.8741, 0.6302, 0.0366], ["Si", 0.9711, 0.2707, 0.0012], ["Si", 0.268, 0.9834, 0.9968], ["Si", 0.0262, 0.7392, 0.9985], ["Si", 0.2294, 0.5241, 0.004], ["Si", 0.52, 0.2338, 0.0033], ["Si", 0.7217, 0.0232, 0.9992], ["Si", 0.4743, 0.7759, 0.998], ["Si", 0.7663, 0.4776, 0.9999], ["O", 0.1781, 0.3837, 0.6271], ["La", 0.9059, 0.8478, 0.4828], ["O", 0.2952, 0.6269, 0.6993], ["O", 0.3809, 0.3768, 0.4149], ["O", 0.3445, 0.6174, 0.8939], ["O", 0.0212, 0.2125, 0.9611], ["O", 0.9285, 0.8058, 0.5535], ["La", 0.8444, 0.3883, 0.8963], ["O", 0.6192, 0.1301, 0.9851], ["La", 0.2498, 0.9653, 0.4724], ["O", 0.777, 0.3448, 0.704], ["O", 0.9953, 0.7914, 0.9555], ["Ba", 0.7635, 0.7351, 0.9322], ["O", 0.6055, 0.0843, 0.5446], ["O", 0.4647, 0.2936, 0.9636], ["O", 0.7739, 0.9659, 0.9594], ["O", 0.6026, 0.3002, 0.6043], ["La", 0.4926, 0.5115, 0.9294], ["O", 0.1796, 0.8038, 0.6379], ["La", 0.1327, 0.592, 0.9106], ["La", 0.2479, 0.5829, 0.6287], ["O", 0.9106, 0.0732, 0.5957], ["La", 0.4851, 0.5598, 0.7263], ["Ba", 0.7678, 0.7751, 0.6529], ["O", 0.2206, 0.1571, 0.7908], ["La", 0.3808, 0.006, 0.7848], ["La", 0.7913, 0.2461, 0.57], ["O", 0.0317, 0.7194, 0.7718], ["La", 0.5644, 0.1808, 0.9055], ["O", 0.6025, 0.6586, 0.8751], ["O", 0.8249, 0.0378, 0.5004], ["Ba", 0.7265, 0.8112, 0.7545], ["O", 0.2161, 0.0419, 0.9569], ["O", 0.6543, 0.6051, 0.7739], ["O", 0.0513, 0.3916, 0.7409], ["O", 0.4464, 0.5251, 0.6067], ["O", 0.3899, 0.8472, 0.5214], ["O", 0.9479, 0.3429, 0.5334], ["O", 0.8637, 0.1458, 0.7792], ["O", 0.6304, 0.1215, 0.4059], ["La", 0.6483, 0.1342, 0.4816], ["La", 0.0851, 0.7159, 0.7047], ["Ba", 0.0301, 0.9779, 0.7728], ["O", 0.4012, 0.1346, 0.7234], ["O", 0.6177, 0.3828, 0.8889], ["O", 0.8568, 0.8809, 0.8249], ["La", 0.132, 0.8403, 0.5646], ["O", 0.7771, 0.2715, 0.437], ["Ba", 0.9368, 0.557, 0.5787], ["O", 0.8255, 0.455, 0.831], ["O", 0.2586, 0.8717, 0.7472], ["O", 0.9396, 0.8754, 0.7007], ["O", 0.5908, 0.7241, 0.6956], ["O", 0.3133, 0.7731, 0.4357], ["Ba", 0.3872, 0.879, 0.68], ["La", 0.6043, 0.2014, 0.7303], ["O", 0.526, 0.7219, 0.9571], ["O", 0.5397, 0.5568, 0.4333], ["La", 0.7565, 0.9389, 0.5643], ["La", 0.9945, 0.3733, 0.6731], ["O", 0.4872, 0.9818, 0.4441], ["Ba", 0.9989, 0.2411, 0.4654], ["O", 0.9179, 0.5991, 0.8952], ["La", 0.2431, 0.284, 0.7398], ["O", 0.1206, 0.6087, 0.842], ["O", 0.04, 0.0072, 0.4402], ["O", 0.4881, 0.3694, 0.6914], ["O", 0.2055, 0.0315, 0.5345], ["Ba", 0.971, 0.0195, 0.9256], ["O", 0.5974, 0.0083, 0.7697], ["La", 0.7349, 0.0574, 0.827], ["O", 0.6265, 0.3062, 0.7846], ["La", 0.8562, 0.3503, 0.7699], ["O", 0.1367, 0.6277, 0.4125], ["O", 0.1751, 0.6331, 0.5647], ["O", 0.321, 0.0519, 0.6296], ["La", 0.5418, 0.6942, 0.5717], ["O", 0.3788, 0.5078, 0.7866], ["O", 0.8798, 0.8759, 0.4065], ["Ba", 0.2348, 0.6075, 0.4926], ["O", 0.2339, 0.2014, 0.4432], ["O", 0.9793, 0.4772, 0.4432], ["O", 0.5791, 0.8829, 0.6039], ["O", 0.7437, 0.7284, 0.4414], ["O", 0.3612, 0.258, 0.8896], ["La", 0.459, 0.8045, 0.8827], ["O", 0.3535, 0.2382, 0.5718], ["La", 0.2453, 0.6866, 0.7937], ["La", 0.4862, 0.3839, 0.5527], ["O", 0.2807, 0.4746, 0.9623], ["O", 0.6776, 0.7876, 0.52], ["O", 0.1121, 0.8099, 0.4943], ["O", 0.1516, 0.2099, 0.6852], ["O", 0.7893, 0.1747, 0.8849], ["La", 0.2358, 0.2646, 0.9419], ["O", 0.7141, 0.6119, 0.604], ["O", 0.1252, 0.6257, 0.9893], ["O", 0.8721, 0.3766, 0.9861], ["O", 0.371, 0.8786, 0.9843], ["O", 0.8547, 0.3714, 0.6193], ["La", 0.5918, 0.4899, 0.8249], ["O", 0.5542, 0.0063, 0.8676], ["O", 0.7071, 0.5173, 0.9584], ["O", 0.4826, 0.5822, 0.516], ["O", 0.349, 0.8351, 0.8272], ["O", 0.1029, 0.3829, 0.9003], ["Ba", 0.233, 0.3618, 0.8383], ["La", 0.9174, 0.6595, 0.8288], ["La", 0.4173, 0.0209, 0.5689], ["O", 0.9992, 0.5842, 0.6588], ["Ba", 0.118, 0.2249, 0.5699], ["O", 0.6566, 0.3219, 0.5148], ["La", 0.6631, 0.4396, 0.6469], ["Ba", 0.0628, 0.0157, 0.654], ["La", 0.5289, 0.7547, 0.472], ["La", 0.3488, 0.2522, 0.6449], ["Ba", 0.7438, 0.4881, 0.4689]]}, "definitions": "The barrier for holes is the channel's valence edge less the insulator's, and that for electrons is the insulator's conduction edge less the channel's. By our own rule, the glass's valence edge passes over one filled level for every 20 anions, which in oxides usually puts it 0.2 to 0.7 eV under the highest, and with nitrogen can put it further. Its conduction edge passes over up to as many empty levels that are spread over fewer than ten atoms.", "run_times": ["r²SCAN and HSE06 on the channel's crystal in our DFT code (8 atoms): 26 s on 16 vCPUs (Intel Xeon).", "melt, quench and vibrations of the glass with PET-MAD, 6 runs (94 atoms): 910 to 2,899 s each on 4 vCPUs (AMD EPYC, Intel Xeon).", "r²SCAN relaxation of the glass in our DFT code, 6 runs (94 atoms): 314 to 965 s each on 16 vCPUs (AMD EPYC, Intel Xeon).", "levels of the glass in our DFT code, once with HSE06 and twice with dielectric-dependent PBE0, 6 runs (94 atoms): 373 to 571 s each on 16 vCPUs (AMD EPYC, Intel Xeon).", "melt and quench of the insulator on the channel with PET-MAD, 10 runs (205 atoms): 444 to 1,368 s each on 16 vCPUs (AMD EPYC, Intel Xeon).", "r²SCAN relaxation of the stack in our DFT code, 10 runs (205 atoms): 143 to 849 s each on 16 vCPUs (AMD EPYC, Intel Xeon)."]}